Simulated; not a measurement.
{"formula": "Cs2Ce2USe6", "space_group": "C2/m", "property": "magnetic ordering temperature, exchange couplings and magnons", "method": {"name": "r²SCAN linear response, with a classical Monte Carlo", "program": "The DFT code and UppASD 6.0.2", "known_error": "Our tests had too few crystals with such spins to give its error."}, "notes": ["These values belong to the calculated collinear order, which may well not be the real one, and another order would have others.", "Because of the f moments of Ce and U, none of the figures below is given as a value.", "The spins are turned slightly, with all the electrons free to relax, and the energy is mapped on E = −Σ J e·e over pairs of unit vectors, so a positive J favours parallel spins.", "The response is on a k-mesh of 40 points, with 232 empty bands and a smearing of 0.05 eV.", "The Curie–Weiss temperature is much rougher than an ordering temperature, and can have the wrong sign where couplings compete.", "The remaining notes are on the crystal's structure and ground state.", "r²SCAN leaves the 4f electron of trivalent Ce at the Fermi level, which can make an insulator a metal. A partly filled 4f shell has several states in r²SCAN, and a calculation can end in one that is up to 0.1 eV per atom above the lowest.", "A partly filled 5f shell has several states in r²SCAN, and a calculation can end in one that is up to 0.1 eV per atom above the lowest, with another gap and another ranking of the magnetic orders.", "The ground state's moments on uranium are the spins alone, without the orbital moments that spin–orbit coupling brings. The real moments on uranium, and their order, may be quite different, or they may vanish.", "r²SCAN puts the filled 5f levels of uranium too high and the empty ones too low, so the real gap may be much wider than r²SCAN's.", "r²SCAN+rVV10 can choose the wrong magnetic order, or give one to a crystal that really has none."], "caution": "Some of these results are doubtful; see the notes after them.", "structure": {"cell": {"a": 7.481, "b": 12.929, "c": 8.8, "beta": 106.9}, "sites": [["Cs", "4g", 0, 0.1703, 0], ["Ce", "4h", 0, 0.3336, 0.5], ["U", "2c", 0, 0, 0.5], ["Se", "4i", 0.2554, 0, 0.3146], ["Se", "8j", 0.2234, 0.1608, 0.6857]], "relaxed_in": "r²SCAN+rVV10", "starting_structure": "a calculated one from the Alexandria database"}, "values": {"neel_temperature_K": null}, "ground_state": {"method": "r²SCAN+rVV10", "program": "dft", "energy_above_hull_meV_per_atom": 17, "magnetic_order": "antiferromagnetic"}, "notes_on_the_results": {"notes": ["In this calculation it is an insulator, with a gap of 0.34 eV. That is judged on a k-mesh, between whose points so narrow a gap may close. Its spins are Ce 1.00 and U 2.00 μB, with what they induce around them. Spin–orbit coupling is left out, and the functional describes the f moments of Ce and U badly, so what follows may be far from the truth.", "The chief couplings in meV, each with the first atom's number of such neighbours and how their spins lie: Ce–Ce −0.03 (1 at 4.30 Å, opposed), −0.04 (2 at 4.32 Å, half opposed), +0.03 (6 at 7.47 Å, 67% opposed); Ce–U +0.62 (2 at 4.31 Å, half opposed), −0.02 (1 at 4.31 Å, opposed); U–U −0.15 (2 at 7.47 Å, opposed), +0.09 (4 at 7.47 Å, half opposed).", "All of one atom's couplings add up to: Ce −0.16, U +0.35 meV. In such a sum each counts as positive where it favours this order. The model fades them out between 7 and 14 Å, and each sum is of the faded ones, though the chief couplings are given whole. Couplings that aren't listed change these sums markedly. Pairs that the crystal's symmetry relates have different couplings in this order, which no Heisenberg model on a rigid lattice would give. One cause may be that the order strains the cell, so that the pairs' lengths differ from those listed by up to 0.02 Å. The couplings are therefore averaged, and then add up to: Ce −0.76, U −1.45 meV. In the model, parallel spins lie 1.3 meV per spin below this order, with the structure held.", "Cooled in UppASD, the model ends in another collinear order, 1.3 meV per spin below this order. In that state the Ce–U pairs at 4.31 Å that are opposed in this order have a mean cosine of +1.00, and the Ce–Ce pairs at 7.47 Å that are opposed in this order have a mean cosine of +1.00. That is for the averaged couplings. With those that were calculated, a small turn lowers this order's energy markedly, so a canted state or another order may lie lower.", "In a classical Monte Carlo (UppASD) the cooled state orders at 3.1 K, against 6.6 K in mean field. That state isn't the collinear order that was calculated. Couplings from small turns may not hold so far from the calculated order, so they suggest only that turning some spins would lower it. In one direction its order has next to no stiffness, since its layers or chains are hardly coupled or since couplings cancel, and a lone layer or chain of such spins never quite orders. So the Monte Carlo's figure is only an estimate: the temperature at which the order spreads across the finite sample that was simulated, or across one of its layers. Whether and where the real crystal orders would depend on its anisotropy and on quantum fluctuations, which are left out. The Curie–Weiss temperature is +6.3 K for these classical spins.", "In our tests this response put near neighbours' couplings up to about 4 meV too far in favour of the order that it started from. With couplings as weak as these, that can decide whether the order is stable, and raise its temperature and its magnons' energies and speeds.", "With the same couplings, quantum spins that all had one S would have mean-field and Curie–Weiss temperatures (S + 1)/S times as large as these classical ones. But the model's moments differ in size, and if the real spins do too, no such factor holds.", "The remaining notes are on the crystal's structure and ground state.", "In its magnetic order, a distortion strains the crystal by up to 0.3%, which is averaged out in the structure that is given.", "The ground state's band edges weren't searched for again with spin–orbit coupling, so its gap with that may be too wide."]}, "run_times": {"this_property": ["r²SCAN single point (22 atoms, 24 k-points, spin-polarised, light settings): 55 s on 16 vCPUs (Intel Xeon).", "r²SCAN single point with exchange couplings (22 atoms, 40 k-points, spin-polarised): 30 min on 32 vCPUs (Intel Xeon).", "UppASD, classical Heisenberg Monte Carlo temperature scan with the model's ground state (6 spins and 270 couplings per cell, supercells of some thousands of spins): 80 s on 16 vCPUs (AMD EPYC).", "Together these used 16 vCPU-hours."]}}